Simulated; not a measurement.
{"formula": "KScS4", "space_group": "P4/nbm", "property": "Bader charges", "method": {"name": "r²SCAN, with Bader's analysis of the density", "program": "our DFT code", "known_error": "In our tests on over 100 crystals, our DFT code's and VASP's mean charges of an element differed by 0.01 e in the median, and by about 0.3 e at most, in perchlorates, where our DFT code's match a calculation with all the electrons."}, "notes": ["A Bader charge is not an oxidation state: in a salt it's usually smaller, and in an alloy it also counts how the atoms share the space.", "Our own script averages the atoms' charges, and gives any maximum of the density on a bond between two like atoms of a non-metal or metalloid to those atoms."], "values": {"mean_charges_e": {"K": 0.82, "Sc": 1.84, "S": -0.67}, "mean_basin_volumes_Å3": {"K": 21.0, "Sc": 10.3, "S": 24.3}}, "structure": {"origin_choice": 2, "cell": {"a": 5.741, "c": 7.792}, "sites": [["K", "2a", 0.25, 0.25, 0], ["Sc", "2b", 0.25, 0.25, 0.5], ["S", "8m", 0.1207, 0.8793, 0.3038]], "relaxed_in": "r²SCAN", "starting_structure": "a calculated one from the Alexandria database"}, "ground_state": {"method": "r²SCAN", "program": "our DFT code", "energy_above_hull_meV_per_atom": 51, "magnetic_order": "none"}, "notes_on_the_results": {"notes": ["The remaining notes are on the crystal's structure and ground state.", "At its size, the gap in r²SCAN is typically 20 to 40% too narrow, by our tests, and can be under half the real one."]}, "run_times": {"this_property": ["Our DFT code, r²SCAN single point with Bader charges (12 atoms, 150 k-points): 13 s on 4 vCPUs (Intel Xeon)."]}}